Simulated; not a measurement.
{"formula": "Mg2Ir3Zn3", "space_group": "Amm2", "property": "Mössbauer parameters", "of": {"nucleus": "193Ir"}, "method": {"name": "r²SCAN", "program": "dft", "known_error": "These runs use's own PAW data, which differ from the ground state's."}, "notes": ["Spin–orbit coupling is left out, which can move the gradients at and beside Ir. In our tests it moved some heavy elements' by next to nothing, and Bi's in Bi₂Se₃ by over half."], "values": {"sites": {"Ir1": {"isomer_shift_mm_per_s": -0.08, "quadrupole_splitting_mm_per_s": -6.3, "Vzz_1e21_V_per_m2": -40.8, "asymmetry": 0.08, "Vzz_axis": "along a (towards a neighbouring Ir)"}, "Ir2": {"isomer_shift_mm_per_s": -0.25, "quadrupole_splitting_mm_per_s": -6.1, "Vzz_1e21_V_per_m2": -39.4, "asymmetry": 0.15, "Vzz_axis": "along a (towards a neighbouring Ir)"}}, "mean_isomer_shift_mm_per_s": -0.19}, "structure": {"cell": {"a": 2.867, "b": 11.842, "c": 7.002}, "sites": [["Mg", "4d", 0, 0.1241, 0], ["Ir", "2b", 0.5, 0, 0.2574], ["Ir", "4e", 0.5, 0.1833, 0.6826], ["Zn", "2a", 0, 0, 0.6211], ["Zn", "4d", 0, 0.1684, 0.3715]], "relaxed_in": "r²SCAN", "starting_structure": "a calculated one from the Alexandria database"}, "ground_state": {"method": "r²SCAN", "program": "dft", "energy_above_hull_meV_per_atom": 52, "magnetic_order": "none"}, "notes_on_the_results": {"notes": ["The parameters are for atoms at rest. Velocities are for the γ ray of 73 keV. The splitting has the sign of eQVzz, for the ground level's tabulated quadrupole moment Q of +751 mb (Stone, IAEA, INDC(NDS)-0833, 2021). A site's number counts its element's sites in the structure's order.", "By Löwdin's projections in the DFT code, Ir1's d orbitals hold 8.63 electrons, and dxy + dx²−y² − (dxz + dyz)/2 − dz² is +0.17, with z along the axis of Vzz; Ir2's d orbitals hold 8.60 electrons, and dxy + dx²−y² − (dxz + dyz)/2 − dz² is +0.20, with z along the axis of Vzz. These counts move charge from anions to cations, so they compare only between sites with like neighbours, and to about 0.03 electron. A positive imbalance makes Vzz more positive, but uneven p orbitals, which aren't counted, often outweigh it.", "The isomer shift is against Ir metal, from the density at the nucleus by a straight line that is fitted to the measured shifts of 7 sites. So few sites make the known error itself unsure, and five of them are complex ions, which we calculated in salts of our own choice."]}, "run_times": {"this_property": ["r²SCAN single point with electric field gradients (8 atoms, 3,360 k-points): 98 s on 4 vCPUs (Intel Xeon).", "r²SCAN single point with electric field gradients on a coarser k-mesh as a check (8 atoms, 1,536 k-points): 36 s on 4 vCPUs (Intel Xeon).", "r²SCAN single point (8 atoms, 720 k-points): 45 s on 4 vCPUs (AMD EPYC).", "Together these used 12 vCPU-minutes."]}}